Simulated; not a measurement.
{"formula": "Rb2NaVSe4", "space_group": "Fddd", "property": "band gap", "method": {"name": "HSE06, without phonons or spin–orbit coupling, but for the values that name the coupling", "program": "dft", "known_error": "We have no test on such crystals, and in our tests on other compounds of early transition metals HSE06 was usually wider than the measured gap, mostly an edge of absorption, by 0.4 to 1.0 eV."}, "structure": {"origin_choice": 2, "cell": {"a": 6.688, "b": 13.432, "c": 23.277}, "sites": [["Rb", "16g", 0.125, 0.125, 0.4433], ["Na", "8a", 0.125, 0.125, 0.125], ["V", "8b", 0.125, 0.125, 0.625], ["Se", "32h", 0.0666, 0.2747, 0.9322]], "relaxed_in": "r²SCAN+rVV10", "starting_structure": "a calculated one, made by putting other elements into a structure from the Materials Project or the Crystallography Open Database and relaxing it with the learned potential PET-OMat"}, "values": {"band_gap_eV": 2.21, "gap_type": "direct", "valence_top_at": "Γ", "conduction_bottom_at": "Γ", "least_direct_gap_eV": 2.21, "band_gap_with_spin_orbit_eV": 2.2}, "ground_state": {"method": "r²SCAN+rVV10", "program": "dft", "energy_above_hull_meV_per_atom": 31, "band_gap_eV": 1.47, "magnetic_order": "none"}, "notes_on_the_results": {"notes": ["The gap with spin–orbit coupling is HSE06's, less the 0.01 eV that the coupling takes from the gap in r²SCAN on this structure."]}, "run_times": {"this_property": ["HSE06 single point with band energies (16 atoms, 45 k-points, bands at 4 k-points): 37 s on 32 vCPUs (AMD EPYC).", "r²SCAN single point, 2 runs (16 atoms): 16 s (20 k-points) and 34 s (81 k-points) on 4 vCPUs (Intel Xeon).", "r²SCAN single point with band energies, 2 runs (16 atoms, 20 k-points): 10 s (bands at 4 k-points) and 24 s (bands at 27 k-points) on 4 vCPUs.", "r²SCAN+SOC single point with band energies (16 atoms, 20 k-points, with a search for the band edges over many further k-points): 27 s on 16 vCPUs (Intel Xeon).", "Together these used 33 vCPU-minutes.", "Of these, the runs added for a study of the band edges with spin–orbit coupling (methods run: r²SCAN, r²SCAN+SOC) used 13 vCPU-minutes.", "A calculation may also rest on runs that weren't added for it."]}}